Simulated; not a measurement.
{"formula": "RbK2AuO2", "space_group": "Pnnm", "property": "relaxed structure and formation energy", "method": {"name": "r²SCAN", "program": "dft", "known_error": "On oxides and halides in our tests, it missed measured formation enthalpies by 0.07 eV per atom and volumes by 1% on average. Its competing phases and elements may have used any of our builds. Put on one zero, their energies agreed within 0.13 meV per atom in nine of ten, but about one magnetic run in fifty ended in another state."}, "notes": ["A learned potential took the relaxation's first steps, and DFT finished it. No distortion of lower symmetry was looked for, except any that an order of spins or orbitals brings, so the crystal may be unstable against one.", "The values with spin–orbit coupling rest on a further run, with no atom moved. All the others leave it out.", "The hull is built from a list of measured and predicted phases of these elements, in the same method. Most of those were relaxed by a learned potential and then loosely by DFT, which in a few left the potential's cell as it was.", "In our tests the cohesive energies of 22 transition metals missed by 0.4 eV per atom on average, and a compound carries its elements' errors in proportion.", "The formation energy is relative to bcc Rb, bcc K, fcc Au and O₂ molecules.", "Our list of phases has no other structure of this formula, so none was compared.", "In our tests on compounds of Rh, Ir, Pd, Pt or Au with oxygen or a halogen, the gap in r²SCAN was typically 30 to 50% narrower than HSE06's, which may itself be too wide.", "With spin–orbit coupling a gap in r²SCAN is usually too narrow, so it needn't be nearer the real one than the gap without."], "values": {"formation_energy_eV_per_atom": -1.146, "energy_above_hull_meV_per_atom": 3, "cohesive_energy_eV_per_atom": 3.07, "band_gap_eV": 2.31, "gap_is_direct": false, "least_direct_gap_eV": 2.33, "density_g_per_cm3": 4.68, "volume_Å3_per_atom": 23.23, "magnetic_order": "none", "formation_energy_with_spin_orbit_eV_per_atom": -1.147, "band_gap_with_spin_orbit_eV": 2.16, "least_direct_gap_with_spin_orbit_eV": 2.18, "dimensions_of_bonding": 3, "is_polar": false, "nearest_neighbours_Å": {"Au–O": 2.01, "K–O": 2.54, "Rb–O": 2.99}, "neighbours": {"Rb": "4 O at 2.99 Å [RbO₄ square, angles 86 to 94°]", "K": "3 O (1 at 2.54 and 2 at 2.63 Å) [KO₃ trigonal plane]", "Au": "2 O at 2.01 Å (180° apart)", "O": "1 Au at 2.01 Å, 3 K (1 at 2.54 and 2 at 2.63 Å) and 2 Rb at 2.99 Å [OAuK₃Rb₂ octahedron, angles 76 to 113°]"}, "shortest_distances_of_other_pairs_Å": {"K–Au": 3.42, "Rb–K": 3.48, "Rb–Au": 3.67, "K–K": 3.68}, "lowest_mixture_of_other_formulas": [{"formula": "K3AuO2", "space_group": "P4_12_12", "share_of_atoms": 0.667, "formation_energy_eV_per_atom": -1.164, "structure_is_by_analogy": true}, {"formula": "Rb3AuO2", "space_group": "P2_1/c", "share_of_atoms": 0.333, "formation_energy_eV_per_atom": -1.119, "structure_is_by_analogy": true}], "energy_above_that_mixture_meV_per_atom": 3}, "structure": {"cell": {"a": 5.889, "b": 10.812, "c": 4.379}, "sites": [["Rb", "2a", 0, 0, 0], ["K", "4g", 0.4007, 0.2364, 0], ["Au", "2c", 0, 0.5, 0], ["O", "4g", 0.2462, 0.6286, 0]], "relaxed_in": "r²SCAN", "before_relaxation": {"source": "a calculated one, made by putting other elements into a structure from the Materials Project or the Crystallography Open Database and relaxing it with the learned potential PET-OMat", "space_group": "Pnnm", "cell": {"a": 5.937, "b": 11.409, "c": 4.385}, "sites": [["Rb", "2a", 0, 0, 0], ["K", "4g", 0.4242, 0.2289, 0], ["Au", "2c", 0, 0.5, 0], ["O", "4g", 0.2396, 0.627, 0]]}}, "notes_on_the_results": {"notes": ["The relaxed crystal is itself among the listed phases, one from OQMD.", "No moments survive from a start with parallel spins.", "The band gap is indirect, from the zone-boundary point k = (0, 0.5, 0.5) to a point near k = (0, 0.01, 0.46). At their nearest, the two edges' k-points lie 0.29 Å⁻¹ apart. The least direct gap lies at a point near k = (0, 0, 0.48). Here k is in the reciprocal axes of the conventional cell."]}, "run_times": {"relaxation_and_ground_state": ["The learned potential PET-MAD, first guess at the structure, which DFT may not use (12 atoms): 15 s on 4 vCPUs (AMD EPYC).", "r²SCAN single point, 3 runs (12 atoms): from 6 s (24 k-points) to 13 s (140 k-points) on 4 vCPUs (AMD EPYC), summing to 27 s.", "r²SCAN relaxation (12 atoms, 36 k-points, 6 steps): 13 s on 4 vCPUs (AMD EPYC).", "r²SCAN single point with band energies (12 atoms, 36 k-points, bands at 68 k-points): 4 s on 16 vCPUs (AMD EPYC).", "r²SCAN single point with band energies, 4 runs (12 atoms, 36 k-points): from 10 s (bands at 33 k-points) to 11 s (bands at 27 k-points) on 4 vCPUs (AMD EPYC), summing to 42 s.", "r²SCAN+SOC single point with band energies, 2 runs (12 atoms, 24 k-points): 11 s (with a search for the band edges over many further k-points) and 13 s (bands at 15 k-points) on 16 vCPUs (Intel Xeon).", "Together these used 14 vCPU-minutes."]}}